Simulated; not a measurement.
{"formula": "Ba3Au2Al7", "space_group": "R-3m", "property": "orbital make-up of the electronic states", "method": {"name": "r²SCAN, with Löwdin's projections of the states", "program": "our DFT code", "known_error": "In our tests on 61 crystals, our DFT code and VASP agreed within 0.05 eV on a centre and 1 point on a share nine times in ten, but another choice of orbitals often changes a share by 10 to 60% of itself, and typically moves a centre by 0.1 eV, or by 0.3 for an early metal's d and 0.7 for a metal's p."}, "notes": ["Our DFT code projects the states on free atoms' orbitals, made orthogonal by Löwdin's method, and our own script averages over energy, so counts and shares are approximate.", "A shell's centre is the mean energy of the middle 80% of its filled states, over all its element's atoms, and its marks are the means around their 10% and 90% points. Its count includes its share of the bonds, so a formally empty shell has one too.", "Energies are from the Fermi level, and states are counted down to −12 eV, or −17 for Ba 5p and Al 3p. A shell may have gaps between its marks, so its centre is a mean and needn't be a level. Weight in a distant band can pull a mark far out, and the centre too.", "Densities of states are of both spins, and are converged to about 5%, except beside narrow peaks and in dips. Those at the Fermi level are averaged over about 0.1 eV, so beside a steep edge they take in its tail.", "The rest of the states lies in shells that aren't named, such as most elements' outer s, or in no orbital, as between the atoms. Most metals' empty p shells aren't projected on, so their neighbours' counts and shares take in part of that weight.", "The empty d shell of Ba is projected on for the shares, and not for the counts.", "The d shell of Ba is wide enough to take in part of the neighbours' states, so its weight at the Fermi level can be too high.", "These states are calculated without spin–orbit coupling, which would split Au 5d and Ba 5p."], "structure": {"cell": {"a": 5.971, "c": 27.484}, "sites": [["Ba", "3a", 0, 0, 0], ["Ba", "6c", 0, 0, 0.1444], ["Au", "6c", 0, 0, 0.3369], ["Al", "3b", 0, 0, 0.5], ["Al", "18h", 0.1627, 0.8373, 0.2571]], "relaxed_in": "r²SCAN", "starting_structure": "a calculated one from the Alexandria database"}, "values": {"filled_shells": {"Ba 5p": {"electrons_per_atom": 5.9, "centre_eV": -13.45, "lower_mark_eV": -14.0, "upper_mark_eV": -12.2}, "Au 5d": {"electrons_per_atom": 9.6, "centre_eV": -5.27, "lower_mark_eV": -6.4, "upper_mark_eV": -3.9}, "Al 3p": {"electrons_per_atom": 2.5, "centre_eV": -2.62, "lower_mark_eV": -7.6, "upper_mark_eV": -0.4}}, "states_at_the_fermi_level_per_eV_per_atom": 0.46, "mean_states_per_eV_per_atom_in_ranges_from_the_fermi_level": {"−1.5 to 0 eV": 0.55, "−0.3 to 0 eV": 0.47, "0 to 0.3 eV": 0.44, "0 to 1.5 eV": 0.34}, "shares_at_the_fermi_level_percent": {"Al 3p": 53, "Ba 5d": 28, "Au 5d": 3, "the rest": 15}, "states_at_the_fermi_level_per_eV_per_atom_of_its_element": {"Ba 5d": 0.52, "Au 5d": 0.094, "Al 3p": 0.42}}, "ground_state": {"method": "r²SCAN", "program": "our DFT code", "energy_above_hull_meV_per_atom": 101, "magnetic_order": "none"}, "notes_on_the_results": {"notes": ["Within 1.5 eV of the Fermi level the density of states, per eV and atom and averaged over about 0.1 eV, is highest (0.75) at −0.90 eV. It stays above half of that from −1.38 to +0.33 eV. Within 1.5 eV of the Fermi level it is lowest (0.26) at the lower end of that range."]}, "run_times": {"this_property": ["Our DFT code, r²SCAN single point with density of states, 2 runs (12 atoms, 7×7×7 k-mesh, 13×13×13 k-mesh for the density of states): 18 to 19 s each on 16 vCPUs (AMD EPYC).", "Of these, the runs added for the analysis of the shells (methods run: r²SCAN) used 5.1 vCPU-minutes.", "Of these, the runs added for the analysis of the Fermi level (methods run: r²SCAN) used 4.8 vCPU-minutes.", "A calculation may also rest on runs that weren't added for it."]}}